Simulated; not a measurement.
{"formula": "C9H7NO4Zn", "space_group": "C2/c", "property": "point defect", "of": {"defect": "Cl on O's site", "site": ["O", "8f", 0.0584, 0.097, 0.5719]}, "method": {"name": "r²SCAN+rVV10 supercell at one k-point, searched from several starting structures in PBEsol, relaxed in VASP, given its energies by single points in our DFT code, corrected for its size, and set against HSE06's band edges", "program": "VASP 6.6.1 for the supercells' structures, with our DFT code for their energies, our DFT code for the band edges and the permittivity, our DFT code for the search for higher spins, and pydefect 0.10.1 for the correction", "known_error": "Twenty donors' levels were 0.15 eV from measured ones on average, but the seven deeper than 0.1 eV were 0.4 off and the worst 1.4; formation energies were 0.5 eV off for Schottky and Frenkel pairs, nearly all in halides, and a like calculation of neutral oxygen vacancies was 0.8 eV off. All those tests but the oxygen vacancies' had VASP's energies for the supercells, and not our DFT code's. For those energies the cells weren't relaxed again in our DFT code, which would usually change the energies only slightly. A capture's relaxation and emission peak are more sensitive to that."}, "notes": ["Charges from +1 to −1 were calculated, in a supercell of 88 atoms whose images lie 8.5 Å apart. There, at one mean-value k-point, away from Γ, VASP relaxed eleven defect structures with PBEsol, and then, with r²SCAN+rVV10, the best at each charge that the defect held. A relaxation stops, often at its first step in the second functional, once it is predicted to gain under 4 meV more in the first or 8 meV in the second, and that gain is counted. One that runs out of steps may have up to 50 meV left. The size correction (after Kumagai and Oba) uses a static permittivity of 4.2 to 5.0 by axis. Of two sites it is on the one that is lowest at a charge of +1, by 0.13 eV in PBEsol. Its other charges were started only there, and on another site its levels may differ.", "The remaining notes are on the crystal's structure and ground state.", "The gap in r²SCAN+rVV10 is typically 20 to 30% too narrow, by our tests."], "caution": "Some of these results are doubtful; see the notes after them.", "structure": {"cell": {"a": 8.498, "b": 13.953, "c": 7.169, "beta": 112.53}, "sites": [["N", "4e", 0, 0.2316, 0.25], ["H", "4e", 0, 0.5061, 0.25], ["H", "8f", 0.1311, 0.2361, 0.8008], ["H", "8f", 0.1512, 0.3185, 0.6243], ["H", "8f", 0.2265, 0.165, 0.118], ["Zn", "4e", 0, 0.0846, 0.25], ["C", "4e", 0, 0.4284, 0.25], ["C", "8f", 0.1385, 0.2787, 0.2503], ["C", "8f", 0.1448, 0.3789, 0.2606], ["C", "8f", 0.1943, 0.0663, 0.7025], ["C", "8f", 0.2208, 0.2805, 0.7653], ["O", "8f", 0.0584, 0.097, 0.5719], ["O", "8f", 0.2093, 0.01, 0.304]], "relaxed_in": "r²SCAN+rVV10", "starting_structure": "a measured one from the Crystallography Open Database"}, "values": {"host_band_gap_eV": 4.69, "stable_charges": null, "transition_levels": [{"charges": "+1/0", "above_valence_band_eV": 2.86, "below_conduction_band_eV": 1.83}], "formation_energy_with_fermi_level_at_valence_band_top_eV": {"+1": 0.29, "0": 3.16}, "formation_energy_with_fermi_level_in_mid_gap_eV": 2.64, "growth_for_these_energies": {"chemical_potentials_from_elements_at_0_K_eV": {"Cl": -2.24, "O": -2.45}, "in_equilibrium_with": ["the phases into which the crystal would decompose, in its place", "elemental C", "solid H₂O from the Materials Project", "solid ZnO from the Materials Project", "solid (NH₄)₂CO₃·H₂O from OQMD", "solid NH₄Cl from the Materials Project", "solid Zn₇(CO₃)₂(OH)₁₀ from the Materials Project"]}, "unpaired_electrons": {"+1": 0, "0": 1}, "capture_of_a_carrier": {"charge_before": 0, "captures": "hole", "zero_phonon_line_eV": 2.86, "relaxation_energy_eV": 0.57, "mean_phonon_energy_meV": 116, "huang_rhys_factor": null, "classical_barrier_to_nonradiative_capture_eV": null, "emission_peak_if_radiative_eV": 2.29, "emission_width_at_300_K_eV": 0.61}}, "ground_state": {"method": "r²SCAN+rVV10", "program": "our DFT code", "energy_above_hull_meV_per_atom": 161, "magnetic_order": "none"}, "notes_on_the_results": {"notes": ["Aligned by the mean electrostatic potential, HSE06's valence-band top lies 0.64 eV below r²SCAN+rVV10's, and its conduction-band bottom 0.42 eV above r²SCAN+rVV10's, whose gap is 3.63 eV with the supercell's settings. Unless it is said below, a deep level stays put while those edges move, so its depth changes by that edge's shift.", "The formation energies and levels are from single points in our DFT code with r²SCAN+rVV10, at the same k-point, on the structures that VASP relaxed: the perfect cell's and the defect's at charges of +1, 0 and −1. The elements' energies are our DFT code's too, as the chemical potentials are. The structures, the spins, the orbitals that decide which states count and the relaxation that follows a capture are VASP's. So are r²SCAN's own gap and band edges above, and the energy by which the perfect crystal traps a carrier, which therefore compares only roughly with the energies here.", "At a charge of +1, it has 1 C at 1.72 Å, where O had 1 C at 1.25 Å, and lies 0.4 Å off the site. At a charge of 0, with one unpaired electron and 57% of the atoms' spin on two C and one O, it has 1 C at 1.77 Å, where O had 1 C at 1.25 Å, and lies 0.4 Å off the site.", "By these energies the crystal can't form from H₂, N₂ and O₂ at 1000 K and 1 bar (−0.71 eV for H, −1.03 eV for N and −1.10 eV for O), so, of the growths that its competing phases allow, the one that needs the least of those gases is taken, whether or not it is the best. These energies put the crystal 161 meV per atom above its competing phases of other formulas, so it is taken as level with them, which narrows the chemical potentials' range or fixes them.", "Where a closed shell's last filled and first empty orbitals lay close in energy and were at least partly localised, our DFT code relaxed it in r²SCAN+rVV10 both without spin and as a triplet. For the charge of −1, where they lay 0.21 eV apart, the triplet was then relaxed in VASP too, and there it puts an electron into the conduction band, and so isn't counted as a state of the defect; its total energy is 0.03 eV lower than the closed shell's. With the true, wider gap the defect might hold such a triplet, so the spin at −1 is unsure in r²SCAN+rVV10. No state with opposed spins and no net moment was sought.", "For the charge of −1 the higher spin is passed over only for how its spread carriers are counted. With the true, wider gap the defect might hold them otherwise than in r²SCAN+rVV10, and that spin might then be the lower. So the energy at a charge of −1 turns on that, and isn't settled. That leaves the list of stable charges unsettled.", "At a charge of 0 the defect can capture a hole from the valence-band top, which frees 2.86 eV. The atoms then move, by 1.9 amu^½ Å in mass-weighted distance, and give 0.57 eV to phonons, so the emission peaks at 2.29 eV. Of that relaxation, 0.19 eV is the correction for the cell's size, mostly for the ions' polarisation beyond it. The motion and its forces are only those within the cell. By the forces that set off that motion, the phonons' mean energy is 116 meV. That makes the band 0.61 eV wide at half its height in the cold, and 0.61 eV at 300 K. The classical barrier to capture and the Huang–Rhys factor are too sensitive to the small forces that were left on the initial structure to be given. Any error in HSE06's gap passes into these energies. Stiff modes rule the phonons' mean energy, and far softer ones the atoms' motion, so a Huang–Rhys factor made from that energy couldn't be trusted. The hole is taken from its band's edge, though by this method it first traps itself in this crystal, by 0.59 eV, which would lower the zero-phonon line by as much. In our tests in GaN, this method's emission peaks were 0.15 to 0.9 eV too low.", "At a charge of −1 the extra electrons spread widely from each of the search's usual starting structures that settled in PBEsol, whose conduction band lies too low. A DX centre isn't ruled out.", "This method gives each carrier all of its band edge's move from r²SCAN to HSE06, or none of it, though a carrier may really take a part. Carriers in a wide orbital are given all of it, which raises the calculated state by 0.8 eV at a charge of −1, and may be too much. So the energy at a charge of −1 turns on that, and isn't settled.", "These numbers aren't settled, and are only for information. The charges that came out stable are +1 and 0. With the Fermi level at the valence-band top, the formation energy came out at 8.54 eV at a charge of −1.", "No growth is in equilibrium with so unstable a crystal. Its own atoms' chemical potentials are on average 0.16 eV higher than those that are used, and one element's may be many times that, which would shift the formation energies, but not the levels. The supercell's shape and volume were held, and the strain around this Cl reaches its images, so the formation energies may be too high or too low.", "Only the nearest neighbours are listed, so longer bonds may be left out. HSE06 often makes so wide a gap too narrow, by a few tenths of an eV or, in the widest, by over 2 eV, so levels may lie further from one edge or both than is given, and one just inside the true gap may be missed. The edges' error also passes into the formation energies of charged states, and of those with a shallow or localised carrier."]}, "run_times": {"this_property": ["Our DFT code, r²SCAN single point (44 atoms, 24 k-points): 13 s on 4 vCPUs (AMD EPYC).", "Our DFT code, r²SCAN single point (44 atoms, 120 k-points): 17 s on 16 vCPUs (AMD EPYC).", "Our DFT code, r²SCAN single point with band energies, 2 runs (44 atoms, 24 k-points): 9 s (bands at 38 k-points) and 17 s (bands at 81 k-points) on 16 vCPUs (AMD EPYC).", "Our DFT code, HSE06 single point with band energies (44 atoms, 20 k-points, bands at 2 k-points): 2.2 min on 16 vCPUs (AMD EPYC).", "Our DFT code, r²SCAN single point with band energies (44 atoms, 60 k-points, bands at 4 k-points): 12 s on 16 vCPUs (AMD EPYC).", "Our DFT code, r²SCAN DFPT Γ-point phonons, permittivity and Born charges with their ground state (44 atoms, 24 k-points, further k-points of its own for the field's response): 76 s on 16 vCPUs (AMD EPYC).", "pydefect, finite-size charge corrections, 14 runs: 2 to 4 s each on 4 vCPUs (AMD EPYC), summing to 31 s.", "Our DFT code, r²SCAN+rVV10 relaxation of a supercell's atoms, to compare its spins, 2 runs (88 atoms, 1 k-point): 2.6 min (4 steps) and 7.2 min (spin-polarised, 6 steps) on 4 vCPUs (Intel Xeon).", "Our DFT code, r²SCAN+rVV10 single point, 4 runs (88 atoms, 1 k-point): from 15 s (charged cell) to 30 s (spin-polarised) on 4 vCPUs (Intel Xeon), summing to 88 s.", "Our DFT code, r²SCAN+rVV10 single point with band energies (44 atoms, 60 k-points, bands at 4 k-points): 49 s on 4 vCPUs (Intel Xeon).", "Its runs, timed or not, include those on the perfect crystal, and any on an element, but not those behind its hull of competing phases."]}}